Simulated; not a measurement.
{"formula": "Sr2SiO4", "space_group": "P2_1/c", "property": "point defect", "of": {"defect": "C on O's site", "site": ["O", "4e", 0.3459, 0.2307, 0.8222]}, "method": {"name": "r²SCAN supercell at one k-point, searched from several starting structures in PBEsol, relaxed in VASP, given its energies by single points in our DFT code, corrected for its size, and set against HSE06's band edges, with VASP's changes of energy in a larger supercell of 252 atoms", "program": "VASP 6.6.1 for the supercells' structures, with our DFT code for their energies, our DFT code for the band edges and the permittivity, and pydefect 0.10.1 for the correction", "known_error": "Twenty-four acceptors' levels were 0.26 eV from measured ones on average, and mostly too deep; formation energies were 0.5 eV off for Schottky and Frenkel pairs, nearly all in halides, and a like calculation of neutral oxygen vacancies was 0.8 eV off; those tests had no larger supercell, with which 21 acceptors' error fell from 0.22 to 0.16 eV. All those tests but the oxygen vacancies' had VASP's energies for the supercells, and not our DFT code's. The cells weren't relaxed again in our DFT code, which would usually change the energies only slightly. A capture's relaxation and emission peak are more sensitive to that."}, "notes": ["The remaining notes are on the crystal's structure and ground state.", "The gap in r²SCAN is typically 20 to 30% too narrow, by our tests."], "caution": "Some of these results are doubtful; see the notes after them.", "structure": {"cell": {"a": 5.672, "b": 7.089, "c": 11.007, "beta": 117.84}, "sites": [["Sr", "4e", 0.0296, 0.0004, 0.3026], ["Sr", "4e", 0.3135, 0.1579, 0.0767], ["Si", "4e", 0.3394, 0.7212, 0.0812], ["O", "4e", 0.155, 0.6773, 0.6411], ["O", "4e", 0.2428, 0.6817, 0.4291], ["O", "4e", 0.2908, 0.0042, 0.5699], ["O", "4e", 0.3459, 0.2307, 0.8222]], "relaxed_in": "r²SCAN", "starting_structure": "a calculated one from the Materials Project"}, "values": {"host_band_gap_eV": 6.34, "stable_charges": [4, 2, 0, -1, -2], "further_charges_may_be_stable": true, "transition_levels": [{"charges": "+4/+2", "above_valence_band_eV": 2.08, "below_conduction_band_eV": 4.25}, {"charges": "+2/0", "above_valence_band_eV": 2.5, "below_conduction_band_eV": 3.84}, {"charges": "0/-1", "above_valence_band_eV": 3.56, "below_conduction_band_eV": 2.78}, {"charges": "-1/-2", "above_valence_band_eV": 4.62, "below_conduction_band_eV": 1.72}], "formation_energy_with_fermi_level_at_valence_band_top_eV": {"+4": -5.64, "+3": -3.38, "+2": -1.48, "+1": 1.22, "0": 3.52, "-1": 7.08, "-2": 11.7}, "formation_energy_with_fermi_level_in_mid_gap_eV": 3.52, "growth_for_these_energies": {"favours_the_defect": "most", "chemical_potentials_from_elements_at_0_K_eV": {"C": 0.0, "O": -5.29}, "in_equilibrium_with": ["elemental C", "solid SiC from the Materials Project", "solid SrO from the Materials Project"]}, "unpaired_electrons": {"+4": 0, "+2": 2, "0": 2, "-1": 1, "-2": 0}, "capture_of_a_carrier": {"charge_before": -1, "captures": "hole", "zero_phonon_line_eV": 3.56, "relaxation_energy_eV": 1.03, "mean_phonon_energy_meV": 63, "huang_rhys_factor": 16.3, "classical_barrier_to_nonradiative_capture_eV": 1.54, "emission_peak_if_radiative_eV": 2.53, "emission_width_at_300_K_eV": 0.66}}, "ground_state": {"method": "r²SCAN", "program": "our DFT code", "energy_above_hull_meV_per_atom": 0, "magnetic_order": "none"}, "notes_on_the_results": {"notes": ["Charges from +4 to −2 were calculated, in a supercell of 112 atoms whose images lie 12.1 Å apart. There, at one mean-value k-point, away from Γ, VASP relaxed 137 defect structures with PBEsol, and then, with r²SCAN, the best at each charge that the defect held. A relaxation stops, often at its first step in the second functional, once it is predicted to gain under 4 meV more in the first or 8 meV in the second, and that gain is counted. One that runs out of steps may have up to 50 meV left. The size correction (after Kumagai and Oba) uses a static permittivity of 9.8 to 14.8 by axis. Each of three sites of O had its own search through the charges. The numbers here are for the site O4, on which the defect costs least in r²SCAN, to within 0.05 eV, at a charge of 0. Of the four sites that O has, only three were calculated.", "Aligned by the mean electrostatic potential, HSE06's valence-band top lies 0.79 eV below r²SCAN's, and its conduction-band bottom 0.13 eV above r²SCAN's, whose gap is 5.41 eV with the supercell's settings. Unless it is said below, a deep level stays put while those edges move, so its depth changes by that edge's shift.", "The formation energies and levels are from single points in our DFT code with r²SCAN, at the same k-point, on the structures that VASP relaxed: the perfect cell's and the defect's at charges of +4, +3, +2, +1, 0, −1 and −2. The elements' energies are our DFT code's too, as the chemical potentials are. The structures, the spins, the orbitals that decide which states count, the changes in the larger supercell and the relaxation that follows a capture are VASP's. So are r²SCAN's own gap and band edges above, and the energy by which the perfect crystal traps a carrier, which therefore compares only roughly with the energies here. Any other structure's energy is VASP's, plus the two codes' difference at the nearest of those charges.", "With r²SCAN, VASP also relaxed the states that are stable or nearly so in a larger supercell, of 252 atoms whose images lie 15.3 Å apart, and corrected them likewise. That changed their energies by +0.15 eV at +4, +0.16 eV at +3, +0.13 eV at +2, −0.02 eV at +1, 0.00 eV at 0, 0.00 eV at −1 and 0.00 eV at −2. The results include those changes, while the structures, the relaxation that follows a capture and any other state's energy are the first cell's. Counting from the valence-band top, the first cell alone gave (+4/+2) at 2.10 eV; (+2/0) at 2.56 eV; (0/−1) at 3.56 eV; (−1/−2) at 4.62 eV.", "The level (+4/+2) takes more than one electron at once (negative U), and there the charge +3 lies 0.18 eV higher. The level (+2/0) takes more than one electron at once (negative U), and there the charge +1 lies 0.20 eV higher.", "At a charge of −2, it has 1 Si at 1.73 Å and 2 Sr at 2.50 to 2.59 Å, where O had 1 Si at 1.63 Å and 2 Sr at 2.52 to 2.56 Å. At a charge of −1, with one unpaired electron and 71% of the atoms' spin on one C, it has 1 Si at 1.78 Å and 2 Sr at 2.57 to 2.62 Å, where O had 1 Si at 1.63 Å and 2 Sr at 2.52 to 2.56 Å. At a charge of 0, with two unpaired electrons and 73% of the atoms' spin on one C, it has 1 Si at 1.82 Å and 2 Sr at 2.62 to 2.68 Å, where O had 1 Si at 1.63 Å and 2 Sr at 2.52 to 2.56 Å. At a charge of +2, with two unpaired electrons and 80% of the atoms' spin on one C and one O, it has 1 O at 1.30 Å, where O had 1 Si at 1.63 Å (of which 1 Si is now 1.85 Å away), and lies 0.3 Å off the site, and one O atom has moved 1.6 Å towards the defect's site. At a charge of +4, it has 2 O at 1.28 to 1.33 Å, where O had 1 Si at 1.63 Å (of which 1 Si is now 2.04 Å away), and lies 1.5 Å off the site, and 2 O atoms have moved 1.2 to 1.6 Å towards the defect's site.", "At a charge of −1 the defect can capture a hole from the valence-band top, which frees 3.56 eV. The atoms then move, by 3.1 amu^½ Å in mass-weighted distance, and give 1.03 eV to phonons, so the emission peaks at 2.53 eV. Of that relaxation, 0.42 eV is the correction for the cell's size, mostly for the ions' polarisation beyond it. The motion and its forces are only those within the cell. By the forces that set off that motion, the phonons' mean energy is 63 meV, and so the Huang–Rhys factor is 16. That makes the band 0.60 eV wide at half its height in the cold, and 0.66 eV at 300 K. The two states' parabolas cross 1.5 eV up, which is the classical barrier to capture without light. Any error in HSE06's gap passes into these energies. Stiff modes rule the phonons' mean energy, so the Huang–Rhys factor is a lower bound. The hole is taken from its band's edge, though by this method it first traps itself in this crystal, by 1.06 eV, which would lower the zero-phonon line by as much. In our tests in GaN, this method's emission peaks were 0.15 to 0.9 eV too low.", "At a charge of +4 at least one starting structure didn't settle, or rearranged the whole cell, and is left out.", "The levels on the other sites are only for information, and are from r²SCAN's energies in the first supercell, counted from HSE06's valence-band top. On O1 it costs 0.02 eV more in mid-gap, and has (+4/+3) at 2.24 eV; (+3/0) at 2.40 eV; (0/−1) at 3.64 eV; (−1/−2) at 4.58 eV. On O3 it costs 0.01 eV more in mid-gap, and has (+4/+3) at 1.96 eV; (+3/+1) at 2.00 eV; (+1/−1) at 3.44 eV; (−1/−2) at 4.71 eV.", "O₂ is taken as no richer than at 1000 K and 1 bar, and all else is at 0 K. With the Fermi level less than 1.41 eV above the valence-band top, or less than 0.49 eV below the conduction-band bottom, its energy is below zero, so it would form until it had pushed the Fermi level back.", "The size correction reaches 1.9 eV in the first supercell, so the energy at a charge of +4 is less sure. No charge more positive than +4 was calculated, though it may reach one, so a level may be missing, and the formation energy too high. Each charge's spin was chosen at a k-point that splits degenerate levels, and in PBEsol unless another came close there, so a higher one may be the true one. Only the nearest neighbours are listed, so longer bonds may be left out. An element's sites are numbered in the order in which the structure lists them. HSE06 often makes so wide a gap too narrow, by a few tenths of an eV or, in the widest, by over 2 eV, so levels may lie further from one edge or both than is given, and one just inside the true gap may be missed. The edges' error also passes into the formation energies of charged states, and of those with a shallow or localised carrier."]}, "run_times": {"this_property": ["Our DFT code, r²SCAN single point, 9 runs: from 17 s (28 atoms, 24 k-points) to 2.0 min (112 atoms, 1 k-point, spin-polarised, charged cell) on 4 vCPUs, summing to 12 min.", "Our DFT code, HSE06 single point with band energies (28 atoms, 18 k-points, bands at 6 k-points): 2.5 min on 16 vCPUs (AMD EPYC).", "Our DFT code, r²SCAN single point with band energies (28 atoms, 48 k-points, bands at 4 k-points): 12 s on 16 vCPUs (AMD EPYC).", "Our DFT code, r²SCAN DFPT Γ-point phonons, permittivity and Born charges with their ground state (28 atoms, 24 k-points, further k-points of its own for the field's response): 69 s on 16 vCPUs (AMD EPYC).", "pydefect, finite-size charge corrections, 131 runs: 2 to 4 s each on 4 vCPUs, summing to 5.2 min.", "Its runs, timed or not, include those on the perfect crystal, and any on an element, but not those behind its hull of competing phases."]}}